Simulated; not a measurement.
{"series": "A free film of tetragonal (P4₂/nmc) ZrO2 with (101) faces, 3 layers of cations thick, bare", "what_changes": "the strain", "about": "These values are gathered from the members' own records, and the series may have further members that aren't given here. A pair of members is compared in the methods that have both. The methods disagree on it if two put it in opposite orders, each by more than any stated margin, and it's otherwise too close to tell if one is within that margin. Signs are counted likewise. A percentage is null where the mean size is within the margin. Agreement between methods doesn't show that they're right.", "quantities": [{"quantity": "the film's energy over the compound's usual crystal, in meV per cation", "methods_and_checks": ["Single points, in VASP unless another code is named, on r²SCAN+rVV10 structures that the learned potential PET-MAD searched, at 0 K with static nuclei. One-shot HSE06 is HSE06's energy and levels on r²SCAN+rVV10's orbitals, without self-consistency. r²SCAN+rVV10's bare surface energies, as means over Wulff shapes, against 17 measured on oxides, nearly all by calorimetry on powders: 28% off on average (our mark is 25%), and 7 are too large in size; the changes between them are 79% off (mark 50%), and 37 of 49 go the right way. This missed our marks. The measurements disagree too: monoclinic ZrO2 has 3.45 J/m² by its heat of solution (Radha et al., 2009), and 1.93 by that of adsorbing water (Drazin and Castro, 2015). r²SCAN+rVV10's shifts of the outer atoms, against 18 from diffraction on TiO2, Al2O3, MgO and ZnO: 64% off on average (our mark is 40%), and 12 are too large in size; 16 of 18 have the right sign. This missed our marks. A search with twice the effort, from another seed, found a lower form, by over 0.02 J/m², in 0 of 40 bare films that keep their phase. The largest gain was 0.00 J/m², or 0% of their mean surface energy. The records give the forms so found, but a film with no such start may have missed as much."], "members": [{"member": "at its crystal's own lattice", "r²SCAN+rVV10": 745.5, "r²SCAN": 660.3, "PBEsol": 637.8, "LDA": 720.0, "one-shot HSE06": 640.3, "HSE06": 638.2}, {"member": "with its lattice free", "note": "It has left its phase, as it was cut, and its middle fits the cubic (Fm-3m) crystal.", "r²SCAN+rVV10": 631.9, "r²SCAN": 564.1, "PBEsol": 514.6, "LDA": 549.8, "one-shot HSE06": 521.1, "HSE06": 518.0}], "agreement": {"margin": 5.0, "all methods": {"on_each_member's_sign": {"agree": 2, "disagree": 0}, "on_each_pair's_order": {"agree": 1, "disagree": 0}}, "r²SCAN against r²SCAN+rVV10": {"on_each_member's_sign": {"agree": 2, "disagree": 0}, "on_each_pair's_order": {"agree": 1, "disagree": 0}, "mean_difference": -76.5, "mean_absolute_difference_as_percent_of_the_mean_size": 11.1, "mean_absolute_difference_in_changes_between_members_as_percent_of_their_mean_size": 15.3}, "PBEsol against r²SCAN+rVV10": {"on_each_member's_sign": {"agree": 2, "disagree": 0}, "on_each_pair's_order": {"agree": 1, "disagree": 0}, "mean_difference": -112.0, "mean_absolute_difference_as_percent_of_the_mean_size": 16.3, "mean_absolute_difference_in_changes_between_members_as_percent_of_their_mean_size": 8.5}, "LDA against r²SCAN+rVV10": {"on_each_member's_sign": {"agree": 2, "disagree": 0}, "on_each_pair's_order": {"agree": 1, "disagree": 0}, "mean_difference": -53.8, "mean_absolute_difference_as_percent_of_the_mean_size": 7.8, "mean_absolute_difference_in_changes_between_members_as_percent_of_their_mean_size": 49.8}, "one-shot HSE06 against r²SCAN+rVV10": {"on_each_member's_sign": {"agree": 2, "disagree": 0}, "on_each_pair's_order": {"agree": 1, "disagree": 0}, "mean_difference": -108.0, "mean_absolute_difference_as_percent_of_the_mean_size": 15.7, "mean_absolute_difference_in_changes_between_members_as_percent_of_their_mean_size": 4.9}, "HSE06 against r²SCAN+rVV10": {"on_each_member's_sign": {"agree": 2, "disagree": 0}, "on_each_pair's_order": {"agree": 1, "disagree": 0}, "mean_difference": -111.0, "mean_absolute_difference_as_percent_of_the_mean_size": 16.1, "mean_absolute_difference_in_changes_between_members_as_percent_of_their_mean_size": 5.8}}}, {"quantity": "the film's gap, in eV", "methods_and_checks": ["Single points, in VASP unless another code is named, on r²SCAN+rVV10 structures that the learned potential PET-MAD searched, at 0 K with static nuclei. One-shot HSE06 is HSE06's energy and levels on r²SCAN+rVV10's orbitals, without self-consistency. The crystals' ionisation energies in HSE06, one-shot or self-consistent, against 9 from photoemission on oxides and GaN: 7% off on average (our mark is 10%), and 3 are too large in size; the changes between them are 71% off (mark 50%), and 24 of 27 go the right way. This missed our marks. A search with twice the effort, from another seed, found a lower form, by over 0.02 J/m², in 0 of 40 bare films that keep their phase. The largest gain was 0.00 J/m², or 0% of their mean surface energy. The records give the forms so found, but a film with no such start may have missed as much. One-shot gaps are wider than self-consistent ones by 10% in TiO2, 32% in CeO2, and within 5% of them in our other compounds that had both."], "members": [{"member": "at its crystal's own lattice", "r²SCAN+rVV10": 4.26, "one-shot HSE06": 5.49, "HSE06": 5.37}, {"member": "with its lattice free", "note": "It has left its phase, as it was cut, and its middle fits the cubic (Fm-3m) crystal.", "r²SCAN+rVV10": 4.35, "one-shot HSE06": 5.57, "HSE06": 5.47}], "agreement": {"margin": 0.05, "all methods": {"on_each_member's_sign": {"agree": 2, "disagree": 0}, "on_each_pair's_order": {"agree": 1, "disagree": 0}}, "one-shot HSE06 against r²SCAN+rVV10": {"on_each_member's_sign": {"agree": 2, "disagree": 0}, "on_each_pair's_order": {"agree": 1, "disagree": 0}, "mean_difference": 1.23, "mean_absolute_difference_as_percent_of_the_mean_size": 28.5, "mean_absolute_difference_in_changes_between_members_as_percent_of_their_mean_size": 11.1}, "HSE06 against r²SCAN+rVV10": {"on_each_member's_sign": {"agree": 2, "disagree": 0}, "on_each_pair's_order": {"agree": 1, "disagree": 0}, "mean_difference": 1.12, "mean_absolute_difference_as_percent_of_the_mean_size": 25.9, "mean_absolute_difference_in_changes_between_members_as_percent_of_their_mean_size": 11.1}}}]}